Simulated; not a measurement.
{"formula": "Ba3CaSi2", "space_group": "Ibam", "property": "point defect", "of": {"defect": "Si vacancy"}, "method": {"name": "HSE06 supercell at one k-point, with the atoms held where r²SCAN left them after a search in PBEsol, and corrected for its size", "program": "VASP 6.6.1, with our DFT code for the band gap and the permittivities, our DFT code for the step to the valence-band top, and pydefect 0.10.1 for the correction", "known_error": "Seven anion vacancies' levels were 0.5 eV from measured ones on average. Any check of this hybrid's levels against measurement, here or in the notes, used r²SCAN's step from the supercell's highest filled level to the valence-band top. None was repeated with the hybrid's own step, which is used here. That step is calculated in our DFT code, and is taken to be the same in VASP."}, "caution": "Some of these results are doubtful; see the notes after them.", "values": {"host_band_gap_eV": 0.34, "stable_charges": [2, 1, 0], "further_charges_may_be_stable": true, "transition_levels": [{"charges": "+2/+1", "above_valence_band_eV": 0.18, "below_conduction_band_eV": 0.16}, {"charges": "+1/0", "above_valence_band_eV": null, "below_conduction_band_eV": null}]}, "structure": {"cell": {"a": 7.693, "b": 16.066, "c": 7.276}, "sites": [["Ba", "4a", 0, 0, 0.25], ["Ba", "8j", 0.204, 0.313, 0], ["Ca", "4b", 0.5, 0, 0.25], ["Si", "8j", 0.2225, 0.6131, 0]], "relaxed_in": "r²SCAN", "starting_structure": "a calculated one from the Alexandria database"}, "ground_state": {"method": "r²SCAN", "program": "our DFT code", "energy_above_hull_meV_per_atom": 44, "magnetic_order": "none"}, "notes_on_the_results": {"notes": ["Charges from +4 to 0 were calculated, in a supercell of 48 atoms whose images lie 10.6 Å apart. There, at one mean-value k-point, away from Γ, VASP relaxed twelve defect structures with PBEsol, and then, with r²SCAN, the best at each charge that the defect held. A relaxation stops, often at its first step in the second functional, once it is predicted to gain under 4 meV more in the first or 8 meV in the second, and that gain is counted. One that runs out of steps may have up to 50 meV left. The size correction (after Kumagai and Oba) uses a static permittivity of 21 to 63 by axis, from our DFT code's perturbation theory with r²SCAN. That functional gives this crystal a direct gap of only 0.15 eV, so the permittivity is a rough one, from a coarse k-mesh that avoids the points of high symmetry.", "VASP then ran HSE06 on four of the defect's structures and on the perfect cell, with the atoms held. Those are the states that were stable in r²SCAN or might become so, and the hybrid hasn't tested any other charge. The valence-band top is the perfect cell's highest level, moved by HSE06's own step from its k-point to the true top, and the gap of 0.3 eV is HSE06's by our DFT code. The step from the perfect cell's highest filled level to the valence-band top is 0.46 eV, by two HSE06 runs in our DFT code on r²SCAN's structures: the perfect supercell at its one k-point, and the crystal's own cell on a k-mesh. Having only one k-point shifts that level, usually downwards through the exact exchange, and counting the step from it cancels that error.", "As the Fermi level rises through the gap, the defect's charge goes from +2 to +1, then 0. (+2/+1) lies 0.18 eV above the valence-band top and 0.16 eV below the conduction-band bottom. (+1/0) isn't settled: at a charge of 0, a further electron may well be held like the one before it, but this method can't show by how much. It isn't known whether the defect can turn negative.", "Counting from the valence-band top, the study from r²SCAN's energies, in the same gap, has (+2/+1) at 0.14 eV; (+1/0) not settled.", "At a charge of +2, its 2 nearest Ca (at first 3.09 Å away) move about 0.1 Å outwards, and its 4 nearest Ba (at first 3.26 to 3.49 Å away) move by up to 0.2 Å outwards. At a charge of +1, with one unpaired electron and 58% of the atoms' spin on four Ba, its 2 nearest Ca (at first 3.09 Å away) move about 0.05 Å outwards, and its 4 nearest Ba (at first 3.26 to 3.49 Å away) move by up to 0.2 Å outwards and 0.1 Å inwards.", "That near the valence-band top, and at so high a charge, (+2/+1) may not lie in the gap at all, given the error of the correction for the cell's size.", "These further numbers aren't settled. By HSE06's own states, at +3, +2, +1 and 0, (+1/0) lies 0.13 eV inside the conduction band.", "The remaining notes are on the crystal's structure and ground state.", "In r²SCAN, a gap as narrow as this crystal's is often half the real one, or less."]}, "run_times": {"this_property": ["Our DFT code, r²SCAN single point, 2 runs (12 atoms): 5 s (24 k-points) and 9 s (96 k-points) on 4 vCPUs (AMD EPYC).", "Our DFT code, HSE06 single point with band energies, 3 runs (12 atoms, 32 k-points): from 2.4 min to 3.3 min (both of those: bands at 4 k-points) on 16 vCPUs, summing to 8.3 min.", "Our DFT code, r²SCAN single point with band energies (12 atoms, 48 k-points, bands at 4 k-points): 17 s on 4 vCPUs (Intel Xeon).", "Our DFT code, r²SCAN DFPT permittivity and Born charges with their ground state (12 atoms, 16 k-points): 2.3 min on 16 vCPUs (AMD EPYC).", "Our DFT code, r²SCAN DFPT Γ-point phonons with their ground state (12 atoms, 16 k-points): 9.3 min on 16 vCPUs (Intel Xeon).", "pydefect, finite-size charge corrections, 17 runs: 2 s each on 4 vCPUs (AMD EPYC), summing to 34 s.", "Our DFT code, HSE06 single point of the perfect supercell for the step to the valence-band top (48 atoms, 1 k-point): 10 s on 16 vCPUs (Intel Xeon).", "Our DFT code, HSE06 single point with band edges for the step to the valence-band top (12 atoms, 48 k-points): 13 s on 16 vCPUs (Intel Xeon).", "Its runs, timed or not, include those on the perfect crystal, and the semilocal search for the defect's structures."]}}